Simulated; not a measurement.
{"formula": "WNi2Pt6", "space_group": "C2/m", "property": "optical response and colour of a metal", "method": {"name": "r²SCAN", "program": "dft", "known_error": "In our tests on 21 metals, its reflectance near 633 nm missed the measured one by 4 percentage points in the median, but by 19 to 28 in copper, TiN and AuAl₂, and in an earlier test by 38 in VN."}, "notes": ["The spectrum is that of independent particles, without local fields or spin–orbit coupling. The free electrons' damping isn't calculated, but taken as 0.1 eV. The transitions between bands are smeared by 0.1 eV, and their lifetimes, which would smooth peaks and dips, are left out.", "A reflectance is a flat surface's at normal incidence, and the colour is that of its mirror reflection in daylight. They and ε are means over polarisations. The film is free-standing and has that mean ε, and the sunlight is AM1.5G. The sphere is far smaller than the wavelength, and a value for a range is a mean over photon energy.", "The lowest plasmon is taken as the first energy at which ε₁ rises through zero with an ε₂ under 2, or under 5 if that zero is sharp."], "structure": {"cell": {"a": 8.623, "b": 3.835, "c": 8.193, "beta": 108.48}, "sites": [["W", "2a", 0, 0, 0], ["Ni", "4i", 0.3423, 0, 0.7866], ["Pt", "4i", 0.0011, 0, 0.6785], ["Pt", "4i", 0.3327, 0, 0.4455], ["Pt", "4i", 0.3342, 0, 0.1063]], "relaxed_in": "r²SCAN", "starting_structure": "a calculated one from the Alexandria database"}, "values": {"unscreened_plasma_energy_of_free_electrons_eV": 3.54, "least_unscreened_plasma_energy_over_polarisations_eV": 3.2, "polarisation_of_plasmon_and_onset": "in the direction in which the crystal conducts best", "lowest_plasmon_eV": null, "interband_onset_eV": null, "reflectance_percent": {"450 nm": 67, "550 nm": 69, "633 nm": 69, "650 nm": 69}, "permittivity_at_633_nm": {"ε1": -12, "ε2": 36}, "interband_ε2": {"0.5 eV": 139, "0.75 eV": 107, "1 eV": 84, "1.25 eV": 57, "1.5 eV": 48, "2 eV": 35, "3 eV": 17, "5 eV": 7.1}, "plasmonic_quality_−ε1/ε2_at_633_nm": 0.34, "colour_CIELAB": {"L*": 86, "a*": 0, "b*": 2, "C*": 2}, "sunlight_absorbed_by_an_opaque_piece_percent": 29, "daylight_through_a_10_nm_film_percent": 12, "width_of_hyperbolic_range_eV": 0.0, "absorption_of_a_small_sphere_in_water_um2_per_um3": {"400 to 700 nm": 9.7, "700 to 1350 nm": 2.6}, "mean_interband_ε2_from_800_to_2500_nm": 83}, "ground_state": {"method": "r²SCAN", "program": "dft", "energy_above_hull_meV_per_atom": 30, "magnetic_order": "none"}, "notes_on_the_results": {"notes": ["The free electrons' plasma energy is 3.54 eV (3.7 along b, 3.6 at 32° from a and 3.2 at 50° from c). The plasmon is given for light polarised in the direction in which the crystal conducts best. That polarisation's ε₁ first rises through zero at 7.61 eV, but with an ε₂ of 4.1 that is too damped to count as a plasmon. With such a loss a zero counts only if its width is under a fifth of its energy, and this one's width is 6.93 eV. That polarisation has no plasmon up to 24 eV.", "For light polarised in the direction in which the crystal conducts best, the ε₂ of the transitions between bands is already over 1 at 0.3 eV, the lowest energy that is looked at, so no onset is given.", "At 633 nm, depending on the polarisation, the reflectance runs from 66 to 72%, a contrast of 6 points.", "The absorption of a small sphere of it in water has no strong, clear peak between 0.5 and 5 eV, but rises to 75 μm² per μm³ by 5 eV. The sphere's plasmon needs ε₁ near −3.5 and a small ε₂.", "From 0.38 eV to 0.81 eV, ε₁ is negative for one polarisation and positive for another, and that is the widest of several such stretches. But to count as hyperbolic it has to be larger in size than ε₂ in both, and no such range is 0.05 eV wide. Within that stretch it comes nearest at 0.65 eV, where ε is −23 + 120i at 23° from a and 8.8 + 115i at 41° from c."]}, "run_times": {"this_property": ["r²SCAN single point with independent-particle optics (9 atoms, 540 k-points, 166 bands, k·p interpolation between the k-points): 82 s on 16 vCPUs (AMD EPYC)."]}}